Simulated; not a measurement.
{"formula": "Zr3Mn2Fe", "space_group": "P4/mmm", "property": "electric field gradients and quadrupole couplings", "method": {"name": "r²SCAN", "program": "dft", "known_error": "In our tests on 74 crystals, none a known magnet or with a U, 83 quadrupole couplings lay typically 10% from the measured ones, but small ones can be far off, and in four salts with nearly degenerate d orbitals Fe's Mössbauer splittings were mostly 1.6 to 3 times too large."}, "notes": ["The gradients are for atoms at rest. Vzz is the tensor's principal value of largest size. A coupling is the size of eQVzz/h, for the isotope's tabulated quadrupole moment Q (Stone, IAEA, INDC(NDS)-0833, 2021). A site's number counts its element's sites in the structure's order.", "The gradients are those of the magnetic state, whose order, uneven filling of the orbitals or slight distortion can give a site a gradient or an asymmetry that the structure's symmetry forbids. Where it makes a site's atoms differ, the largest is given. An NQR line leaves out the hyperfine field of that order, which would split it.", "The remaining notes are on the crystal's structure and ground state.", "r²SCAN puts the magnetic metals Cr, Fe and Co too low in energy beside many of their compounds, so one that has been made can seem unstable, most of all where that element is among its competing phases.", "r²SCAN can give a metal moments that are too large, or that the real one lacks, and can choose the wrong order.", "r²SCAN's large moments on Mn made several metals' volumes over 5% too large in our tests."], "caution": "Some of these results are doubtful; see the notes after them.", "values": {"sites": {"Zr1": {"Vzz_1e21_V_per_m2": -2.37, "asymmetry": 0.0, "isotope": "91Zr", "quadrupole_coupling_size_MHz": 10.1, "highest_NQR_line_MHz": 3.02}, "Zr2": {"Vzz_1e21_V_per_m2": -0.4, "asymmetry": 0.0, "isotope": "91Zr", "quadrupole_coupling_size_MHz": 1.68, "highest_NQR_line_MHz": 0.505}, "Mn": {"Vzz_1e21_V_per_m2": 0.04}, "Fe": {"Vzz_1e21_V_per_m2": null}}}, "structure": {"cell": {"a": 3.233, "c": 10.427}, "sites": [["Zr", "1a", 0, 0, 0], ["Zr", "2g", 0, 0, 0.3494], ["Mn", "2h", 0.5, 0.5, 0.1759], ["Fe", "1d", 0.5, 0.5, 0.5]], "relaxed_in": "r²SCAN", "starting_structure": "a guess, made by putting other elements into a known structure and scaling its cell"}, "ground_state": {"method": "r²SCAN", "program": "dft", "energy_above_hull_meV_per_atom": 119, "magnetic_order": "ferrimagnetic"}, "notes_on_the_results": {"notes": ["In 10²¹ V/m², Vzz comes out as +0.07 (asymmetry 0.00) at Fe. That isn't given as a value, since it changes much with the k-points.", "At Mn, a coarser mesh of k-points changes the gradient by 103%.", "By Löwdin's projections, Mn's d orbitals hold 5.59 electrons, and dxy + dx²−y² − (dxz + dyz)/2 − dz² is −0.01, with z along the axis of Vzz. These counts move charge from anions to cations, so they compare only between sites with like neighbours, and to about 0.03 electron. A positive imbalance makes Vzz more positive, but uneven p orbitals, which aren't counted, often outweigh it.", "At Zr1 and Zr2, a coarser mesh of k-points may change the gradient by up to a quarter, or by 0.04 × 10²¹ V/m² where it is small.", "At Mn the asymmetry comes out as 0.00, with Vzz along c, and 55Mn's coupling and highest NQR line as 0.293 and 0.088 MHz. Only Vzz is given as a value, and it shows only that the gradient is near zero, since in a metal so small a one may be mostly the k-mesh's noise."]}, "run_times": {"this_property": ["r²SCAN single point with electric field gradients, 2 runs (6 atoms, spin-polarised): 27 s (1,734 k-points) and 50 s (3,610 k-points) on 16 vCPUs (AMD EPYC).", "r²SCAN single point (6 atoms, 968 k-points, spin-polarised): 71 s on 4 vCPUs (AMD EPYC).", "Together these used 25 vCPU-minutes."]}}